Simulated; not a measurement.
{"formula": "Ni2SiO4", "space_group": "Fd-3m", "property": "relaxed structure and ground state", "method": {"name": "vdW-DF-cx", "program": "VASP 6.6.1", "in_general": "The crystal is relaxed with density functional theory in VASP, a plane-wave PAW code, using vdW-DF-cx, a nonlocal van der Waals functional, with spin. DFT starts from a learned potential's guess (PET-MAD or PET-OMat) where that lies near the starting structure, and from the starting structure too where the guess goes far. A few collinear magnetic orders are tried wherever a moment survives, and the relaxation keeps the starting symmetry unless such an order lowers it. All this is at 0 K, for perfectly ordered crystals, without zero-point energy, spin–orbit coupling or a Hubbard U. VASP gives the energies, forces and stresses, and our own optimiser moves the atoms and the cell, with the stress corrected for the finite cutoff.", "caveats": ["This functional's exchange is a GGA's, which makes a magnetic insulator's gap far too narrow, or closes it. In our test rev-vdW-DF2 gave NiCl₂ 1.0 eV, where HSE06 gave 4.2."]}, "notes": ["This functional's exchange is a GGA's, which makes a magnetic insulator's gap far too narrow, or closes it. In our test rev-vdW-DF2 gave NiCl₂ 1.0 eV, where HSE06 gave 4.2."], "structure": {"origin_choice": 2, "cell": {"a": 8.044}, "sites": [["Ni", "16c", 0, 0, 0], ["Si", "8b", 0.375, 0.375, 0.375], ["O", "32e", 0.2553, 0.2553, 0.2553]], "relaxed_in": "vdW-DF-cx", "starting_structure": "a measured one from the Crystallography Open Database", "before_relaxation": {"space_group": "Fd-3m", "origin_choice": 2, "cell": {"a": 8.045}, "sites": [["Ni", "16c", 0, 0, 0], ["Si", "8b", 0.375, 0.375, 0.375], ["O", "32e", 0.2561, 0.2561, 0.2561]]}}, "values": {"volume_Å3_per_atom": 9.29, "density_g_per_cm3": 5.35, "formation_energy_eV_per_atom": -1.588, "band_gap_eV": 1.11, "least_direct_gap_eV": 1.18, "magnetic_order": "antiferromagnetic", "net_spin_moment_μB_per_formula_unit": 0.0, "largest_atomic_spin_moment_μB": 1.54}, "measured": ["Measured at 293 K: a = 8.045 Å (Yamanaka, Physics and Chemistry of Minerals, 1986; COD 9005817). That crystal was made under high pressure. The relaxed volume is the same. In the measured cell, the relaxed fractional coordinates put every atom within 0.02 Å of its measured place."], "notes_on_the_results": {"notes": ["Relaxed Ni₂SiO₄: space group Fd-3m, 14 atoms in the primitive cell, 9.29 Å³ per atom, 5.35 g/cm³", "Neighbours: Ni has 6 O at 2.05 Å [NiO₆ octahedron]. Si has 4 O at 1.67 Å [SiO₄ tetrahedron]. O has 1 Si at 1.67 Å and 3 Ni at 2.05 Å. The shortest Ni–Ni distance is 2.84 Å, Ni–Si 3.33 Å and Si–Si 3.48 Å.", "Formation energy: −1.588 eV per atom, from ferromagnetic fcc Ni (space group Fm-3m), Si (space group Fd-3m) and O₂ molecules.", "Magnetism: antiferromagnetic, with no net moment. Spins are opposed in 1/3 of the Ni–Ni pairs at 2.84 Å. The spins form (100) layers 2.0 Å apart, two up and two down. The moments within atomic spheres, whose radii are about 0.4 of each atom's shortest bond and so grow with it, are Ni ±1.54; O ±0.15 and ±0.06 μB.", "This is the lowest state found from seven collinear starts. On the structure relaxed from parallel spins, rougher runs with fewer k-points give the states these energies in meV per Ni, by the share of Ni–Ni pairs that are opposed: this order (1/3 at 2.85 Å and 2/3 at 4.93 Å), −12.4; 1/4 at 2.85 Å and half at 4.93 Å, −8.7; 2/3 at 2.85 Å and 1/3 at 4.93 Å, −3.0; parallel, 0. With each relaxed and with the full k-points, this state lies 12.7 meV per Ni below parallel spins. The list leaves out further states, from +16.5 up.", "Band gap (vdW-DF-cx): 1.11 eV, indirect. The least direct gap is 1.18 eV. That is in the zone of the magnetic cell, which is twice as large as the crystal's primitive cell and folds its bands."]}, "run_times": {"this_calculation": ["VASP, vdW-DF-cx single point, 6 runs (14 atoms): from 37 s (4×4×4 k-mesh, light settings) to 3.7 min (6×6×6 k-mesh, spin-polarised) on 16 vCPUs, summing to 8.8 min.", "VASP, vdW-DF-cx single point, 4 runs (28 atoms, spin-polarised): from 2.4 min (32 k-points, light settings) to 6.8 min (108 k-points) on 32 vCPUs, summing to 16 min.", "The learned potential PET-OMat, finite-difference Hessian to precondition DFT's relaxation, 2 runs: 9 s (14 atoms) and 9 s (28 atoms) on 4 vCPUs (AMD EPYC).", "VASP, vdW-DF-cx relaxation (14 atoms, 4×4×4 k-mesh, spin-polarised, 4 steps): 11 min on 16 vCPUs (Intel Xeon).", "VASP, vdW-DF-cx relaxation (28 atoms, 108 k-points, spin-polarised, 3 steps): 12 min on 32 vCPUs (AMD EPYC).", "VASP, vdW-DF-cx single point with band energies (28 atoms, 108 k-points, bands at 56 k-points, spin-polarised): 7.5 min on 32 vCPUs (AMD EPYC).", "Together these used 24 vCPU-hours."]}}